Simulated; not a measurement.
{"material": "amorphous Sn₇₈Zn₁₇Hf₅ oxide", "family": "amorphous oxide semiconductors", "design": {"base": "Sn", "second": "Hf", "second_percent": 5, "third": "Zn", "third_percent": 17, "fourth": null, "fourth_percent": 0}, "nominal_atomic_percent": {"Hf": 1.77, "O": 64.66, "Sn": 27.56, "Zn": 6.01}, "method": "One cell of this glass, which learned potentials quenched from the melt and DFT then relaxed. One cell's values scatter about the glass's. Springs kept the hot anions from pairing. So fast a quench leaves more disorder than a real glass has, and the composition may really crystallise or unmix. VASP then calculated the cells in r²SCAN+rVV10 at one k-point, without spin. A cell counts as relaxed if no force is over 0.15 eV/Å. A learned potential proposes how the ions follow a strain or a field, and directions in which it slides are pinned. That can leave one cell's modulus a fifth too high. The moduli are Voigt's averages, an upper bound. Neighbours are counted within 1.32 times the cation's usual distance to its three nearest anions, and their means are over the cations. The mean bond length averages each kind of bond's median. The formation energy is from the elements' crystals and molecules, whose runs had their own cutoff and k-meshes, with no correction. The electrons' responses are plain r²SCAN's. ε∞ is from our DFT code, by perturbation theory on a 3×3×3 mesh, with the cells as VASP had relaxed them. The ions' part of κ is VASP's, with Born charges from a finite field at one k-point. The spectrum is VASP's, of independent electrons on a 3×3×3 mesh, with the empty bands raised by HSE06's shift. Tauc's line is fitted where α is 30,000 to 200,000 per cm, and no gap is given where it ends well below the cells' lowest transitions. The index is at 633 nm, from our DFT code's ε∞, with that spectrum's dispersion.", "check_against_measurements": {"summary": "Against measurements on dense films and bulk glasses of oxides and oxynitrides, this method's mean error, and its root-mean-square error in a change, were: density 1% low and 5% (45 cases); Young's modulus 18% low and 21% (29 cases); index 1% high and 3% (34 cases); dielectric constant κ 3% low and 37% (76 cases); Tauc gap 13% low and 23% (31 cases, and 1 with no value). Over amorphous materials of all sorts, they were 1% high and 2% for 50 bond lengths, and 1% high and 13% for 53 coordination numbers. No formation energy or thermal conductivity was compared. Those cases had ε∞ from VASP's finite field at one k-point, so the index and κ with our DFT code's ε∞ haven't been compared with measurements.", "properties": {"density": {"bar": "met", "least_change_taken_as_resolved": "12%"}, "Young's modulus": {"bar": "missed, with an error in a change of 21% (23% among films), against a bar of 11% and 64% for predicting no change", "least_change_taken_as_resolved": "26%"}, "refractive index": {"bar": "missed, with an error in a change of 4.1% among films, against a bar of 3.5% and 19% for predicting no change", "least_change_taken_as_resolved": "7%"}, "dielectric constant κ": {"bar": "missed, with an error in a change of 37% (45% among films), against a bar of 15% and 90% for predicting no change", "least_change_taken_as_resolved": "57%"}, "mean bond length": {"bar": "missed, with an error in a change of 2.7% among films, against a bar of 2% and 22% for predicting no change", "least_change_taken_as_resolved": "4%"}, "mean coordination number": {"bar": "missed, with an error in a change of 13% (15% among films), against a bar of 10% and 69% for predicting no change", "least_change_taken_as_resolved": "17%"}}}, "atoms_in_the_cell": {"Hf": 2, "O": 66, "Sn": 28, "Zn": 6}, "density_g_per_cm3": 6.684, "youngs_modulus_gpa": 131.126, "mean_coordination": 5.722, "mean_bond_length_angstrom": 2.07, "formation_energy_ev_per_atom": -1.853, "static_dielectric_constant": 16.398, "refractive_index": 2.124, "bulk_modulus_gpa": 116.745, "shear_modulus_gpa": 49.941, "electronic_dielectric_constant": 4.304, "hse06_gap_between_levels_at_gamma_ev": 2.466, "failures": [], "structure_from_the_learned_potential": {"cubic_cell_side_angstrom": 10.89, "positions_angstrom": {"Hf": [[3.835, 8.843, 5.278], [4.515, 2.671, 4.333]], "O": [[7.865, 8.48, 2.301], [10.745, 0.006, 4.499], [4.321, 7.201, 3.945], [2.308, 8.478, 0.994], [5.432, 8.555, 1.364], [3.956, 6.035, 0.216], [7.695, 7.799, 7.422], [1.547, 4.832, 10.167], [9.269, 10.196, 8.361], [6.559, 3.32, 0.975], [3.617, 4.941, 8.36], [9.394, 5.944, 2.601], [7.894, 2.434, 8.821], [5.715, 8.057, 9.193], [0.502, 0.397, 6.96], [4.913, 9.783, 7.018], [0.452, 2.596, 4.947], [6.857, 10.452, 9.586], [8.857, 5.624, 8.202], [1.082, 5.521, 7.399], [10.353, 1.548, 9.743], [1.875, 8.193, 4.854], [4.461, 4.401, 5.407], [2.734, 1.702, 3.527], [4.008, 3.174, 0.252], [10.527, 6.623, 4.803], [1.026, 3.632, 1.906], [3.351, 0.298, 0.931], [1.688, 2.67, 8.204], [9.189, 8.786, 5.286], [3.394, 7.453, 6.695], [8.064, 0.733, 3.456], [9.741, 4.213, 10.569], [6.533, 5.182, 10.251], [10.534, 7.853, 7.499], [0.758, 9.937, 9.896], [0.088, 6.935, 10.165], [5.642, 9.494, 4.058], [3.164, 9.715, 3.362], [10.768, 8.821, 2.493], [8.284, 7.851, 10.155], [5.213, 1.253, 5.588], [2.981, 0.18, 8.809], [9.018, 1.647, 5.87], [10.39, 3.588, 7.6], [8.578, 1.858, 0.661], [5.161, 1.337, 2.856], [2.876, 10.559, 5.891], [6.478, 0.011, 1.232], [6.663, 3.228, 3.703], [9.449, 3.573, 3.197], [1.646, 2.092, 10.776], [9.125, 10.052, 0.127], [1.702, 4.887, 4.708], [6.381, 5.766, 2.398], [2.688, 7.815, 9.456], [10.774, 1.245, 2.123], [3.964, 3.989, 2.677], [1.51, 6.352, 2.272], [7.597, 6.873, 4.439], [5.805, 5.989, 7.62], [7.54, 10.563, 6.49], [2.864, 2.327, 5.984], [4.499, 2.489, 8.302], [6.692, 3.306, 6.513], [8.701, 4.859, 5.626]], "Sn": [[1.062, 0.795, 8.854], [4.031, 0.813, 7.184], [9.1, 6.844, 6.322], [9.357, 7.807, 3.491], [2.775, 2.245, 1.607], [7.01, 1.796, 2.102], [1.595, 0.902, 5.073], [5.142, 4.138, 7.257], [1.789, 8.311, 2.889], [6.66, 9.44, 7.863], [10.168, 8.637, 9.397], [7.838, 4.872, 3.709], [7.206, 6.552, 9.021], [8.541, 3.254, 7.016], [8.521, 0.757, 9.744], [6.123, 7.654, 3.135], [7.229, 9.191, 0.45], [5.18, 4.745, 1.065], [2.927, 3.437, 9.529], [0.252, 4.999, 3.261], [9.594, 10.513, 6.316], [2.034, 6.649, 0.156], [1.27, 3.746, 6.425], [4.124, 6.949, 8.46], [10.72, 5.157, 9.033], [10.611, 2.652, 0.622], [9.756, 1.736, 3.941], [4.679, 10.36, 2.175]], "Zn": [[3.472, 5.477, 4.066], [1.291, 7.169, 6.38], [7.813, 3.686, 10.4], [10.295, 10.415, 1.574], [6.68, 0.171, 4.852], [2.72, 9.721, 10.391]]}}, "structure_relaxed_by_dft": {"cubic_cell_side_angstrom": 10.841, "positions_angstrom": {"Hf": [[3.832, 8.823, 5.309], [4.514, 2.68, 4.309]], "O": [[7.803, 8.434, 2.288], [10.739, 10.796, 4.481], [4.232, 7.201, 3.903], [2.38, 8.434, 1.052], [5.374, 8.505, 1.376], [3.937, 6.004, 0.037], [7.648, 7.739, 7.353], [1.525, 4.823, 10.126], [9.26, 10.169, 8.338], [6.509, 3.293, 0.966], [3.505, 4.905, 8.228], [9.325, 5.9, 2.545], [7.837, 2.412, 8.752], [5.691, 8.022, 9.189], [0.512, 0.373, 6.964], [4.895, 9.764, 7.0], [0.437, 2.563, 4.907], [6.804, 10.401, 9.539], [8.825, 5.594, 8.143], [0.988, 5.515, 7.345], [10.285, 1.552, 9.714], [1.871, 8.172, 4.911], [4.46, 4.43, 5.343], [2.73, 1.72, 3.514], [3.99, 3.171, 0.239], [10.497, 6.62, 4.697], [1.02, 3.624, 1.898], [3.303, 0.314, 0.947], [1.703, 2.634, 8.15], [9.143, 8.744, 5.233], [3.422, 7.442, 6.75], [8.01, 0.697, 3.438], [9.675, 4.201, 10.538], [6.51, 5.177, 10.232], [10.487, 7.877, 7.478], [0.706, 9.937, 10.078], [0.051, 6.915, 10.162], [5.61, 9.435, 4.092], [3.117, 9.726, 3.411], [10.772, 8.785, 2.429], [8.234, 7.803, 10.11], [5.204, 1.276, 5.589], [2.955, 0.159, 8.801], [8.987, 1.602, 5.803], [10.351, 3.516, 7.592], [8.53, 1.844, 0.663], [5.139, 1.327, 2.859], [2.868, 10.526, 5.914], [6.408, 0.011, 1.208], [6.622, 3.213, 3.679], [9.394, 3.493, 3.103], [1.627, 2.097, 10.714], [9.055, 9.996, 0.129], [1.67, 4.838, 4.687], [6.317, 5.745, 2.383], [2.589, 7.82, 9.405], [10.784, 1.172, 2.055], [3.931, 3.997, 2.638], [1.518, 6.304, 2.27], [7.544, 6.811, 4.432], [5.749, 5.938, 7.649], [7.522, 10.509, 6.484], [2.874, 2.35, 5.955], [4.515, 2.482, 8.295], [6.691, 3.395, 6.433], [8.779, 4.806, 5.549]], "Sn": [[1.048, 0.799, 8.857], [4.019, 0.831, 7.182], [9.101, 6.818, 6.254], [9.333, 7.8, 3.416], [2.741, 2.27, 1.601], [6.98, 1.774, 2.086], [1.612, 0.893, 5.033], [5.093, 4.12, 7.193], [1.806, 8.251, 2.942], [6.629, 9.38, 7.83], [10.086, 8.609, 9.398], [7.811, 4.837, 3.672], [7.183, 6.509, 8.967], [8.522, 3.205, 6.948], [8.459, 0.752, 9.707], [6.079, 7.614, 3.149], [7.175, 9.148, 0.456], [5.152, 4.739, 1.027], [2.908, 3.435, 9.479], [0.226, 4.972, 3.254], [9.572, 10.446, 6.289], [1.99, 6.644, 0.173], [1.251, 3.725, 6.395], [4.087, 6.881, 8.546], [10.651, 5.122, 9.004], [10.535, 2.644, 0.643], [9.74, 1.649, 3.855], [4.626, 10.314, 2.185]], "Zn": [[3.412, 5.467, 4.03], [1.37, 7.232, 6.526], [7.757, 3.657, 10.343], [10.64, 10.296, 1.212], [6.662, 0.178, 4.849], [2.746, 9.69, 10.377]]}}, "run_times": ["r²SCAN response to a field in our DFT code, 4 runs (99 to 102 atoms): 32 to 38 s each on one H100."]}